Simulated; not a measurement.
{"formula": "CuTiF6", "space_group": "P-1", "property": "Bader charges", "method": {"name": "r²SCAN+U (U = 3 eV on Cu and 1.4 eV on Ti), with Bader's analysis of the density", "program": "our DFT code", "known_error": "In our tests on over 100 crystals, our DFT code's and VASP's mean charges of an element differed by 0.01 e in the median, and by about 0.3 e at most, in perchlorates, where our DFT code's match a calculation with all the electrons."}, "notes": ["A Bader charge is not an oxidation state: in a salt it's usually smaller, and in an alloy it also counts how the atoms share the space.", "Our own script averages the atoms' charges, and gives any maximum of the density on a bond between two like atoms of a non-metal or metalloid to those atoms.", "The remaining notes are on the crystal's structure and ground state.", "In our tests on five chlorides and bromides, the gap in r²SCAN with a U was up to 1.5 eV too narrow. We have tested no fluoride, whose gap may be several eV too narrow.", "r²SCAN+U can choose the wrong magnetic order, or give one to a crystal that really has none.", "With a U, an order of the d orbitals can distort a crystal far more than it really does."], "values": {"mean_charges_e": {"Cu": 1.53, "Ti": 2.6, "F": -0.69}, "mean_basin_volumes_Å3": {"Cu": 8.6, "Ti": 6.5, "F": 14.3}}, "structure": {"cell": {"a": 5.038, "b": 5.095, "c": 5.32, "alpha": 91.82, "beta": 116.54, "gamma": 119.06}, "sites": [["Cu", "1a", 0, 0, 0], ["Ti", "1g", 0, 0.5, 0.5], ["F", "2i", 0.1103, 0.8608, 0.7486], ["F", "2i", 0.1202, 0.7372, 0.2644], ["F", "2i", 0.4716, 0.6214, 0.7373]], "relaxed_in": "r²SCAN+U (U = 3 eV on Cu and 1.4 eV on Ti)", "starting_structure": "a calculated one from the Open Quantum Materials Database"}, "ground_state": {"method": "r²SCAN+U", "program": "our DFT code", "energy_above_hull_meV_per_atom": 0, "magnetic_order": "antiferromagnetic"}, "notes_on_the_results": {"notes": ["The remaining notes are on the crystal's structure and ground state.", "The crystal's relaxation began in space group R-3 with 8 atoms in the primitive cell, and didn't keep that symmetry."]}, "run_times": {"this_property": ["Our DFT code, r²SCAN+U single point with Bader charges (16 atoms, 192 k-points, spin-polarised): 37 s on 16 vCPUs (AMD EPYC)."]}}